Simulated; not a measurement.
{"series": "A free film of tetragonal (P4₂/nmc) HfO2 with (001) faces, 8 layers of cations thick, bare", "what_changes": "the strain", "about": "These values are gathered from the members' own records, and the series may have further members that aren't given here. A pair of members is compared in the methods that have both. The methods disagree on it if two put it in opposite orders, each by more than any stated margin, and it's otherwise too close to tell if one is within that margin. Signs are counted likewise. A percentage is null where the mean size is within the margin. Agreement between methods doesn't show that they're right.", "quantities": [{"quantity": "the film's energy over the compound's usual crystal, in meV per cation", "methods_and_checks": ["Single points, in VASP unless another code is named, on r²SCAN+rVV10 structures that the learned potential PET-MAD searched, at 0 K with static nuclei. One-shot HSE06 is HSE06's energy and levels on r²SCAN+rVV10's orbitals, without self-consistency. r²SCAN+rVV10's bare surface energies, as means over Wulff shapes, against 17 measured on oxides, nearly all by calorimetry on powders: 28% off on average (our mark is 25%), and 7 are too large in size; the changes between them are 79% off (mark 50%), and 37 of 49 go the right way. This missed our marks. The measurements disagree too: monoclinic ZrO2 has 3.45 J/m² by its heat of solution (Radha et al., 2009), and 1.93 by that of adsorbing water (Drazin and Castro, 2015). r²SCAN+rVV10's shifts of the outer atoms, against 18 from diffraction on TiO2, Al2O3, MgO and ZnO: 64% off on average (our mark is 40%), and 12 are too large in size; 16 of 18 have the right sign. This missed our marks. A search with twice the effort, from another seed, found a lower form, by over 0.02 J/m², in 0 of 40 bare films that keep their phase. The largest gain was 0.00 J/m², or 0% of their mean surface energy. The records give the forms so found, but a film with no such start may have missed as much."], "members": [{"member": "at its crystal's own lattice", "r²SCAN+rVV10": 480.3, "r²SCAN": 442.3, "PBEsol": 421.7, "LDA": 462.7, "one-shot HSE06": 420.4, "HSE06": 418.9}, {"member": "with its lattice free", "note": "It has left its phase, as it was cut, and its middle fits the polar orthorhombic (Pmn2₁) crystal. The levels' k-mesh misses the film's lowest empty level, so its electron affinity and gap aren't given.", "r²SCAN+rVV10": 366.7, "r²SCAN": 329.0, "PBEsol": 308.5, "LDA": 343.9, "one-shot HSE06": 308.0, "HSE06": 307.1}], "agreement": {"margin": 3.0, "all methods": {"on_each_member's_sign": {"agree": 2, "disagree": 0}, "on_each_pair's_order": {"agree": 1, "disagree": 0}}, "r²SCAN against r²SCAN+rVV10": {"on_each_member's_sign": {"agree": 2, "disagree": 0}, "on_each_pair's_order": {"agree": 1, "disagree": 0}, "mean_difference": -37.8, "mean_absolute_difference_as_percent_of_the_mean_size": 8.9, "mean_absolute_difference_in_changes_between_members_as_percent_of_their_mean_size": 0.3}, "PBEsol against r²SCAN+rVV10": {"on_each_member's_sign": {"agree": 2, "disagree": 0}, "on_each_pair's_order": {"agree": 1, "disagree": 0}, "mean_difference": -58.4, "mean_absolute_difference_as_percent_of_the_mean_size": 13.8, "mean_absolute_difference_in_changes_between_members_as_percent_of_their_mean_size": 0.4}, "LDA against r²SCAN+rVV10": {"on_each_member's_sign": {"agree": 2, "disagree": 0}, "on_each_pair's_order": {"agree": 1, "disagree": 0}, "mean_difference": -20.2, "mean_absolute_difference_as_percent_of_the_mean_size": 4.8, "mean_absolute_difference_in_changes_between_members_as_percent_of_their_mean_size": 4.6}, "one-shot HSE06 against r²SCAN+rVV10": {"on_each_member's_sign": {"agree": 2, "disagree": 0}, "on_each_pair's_order": {"agree": 1, "disagree": 0}, "mean_difference": -59.3, "mean_absolute_difference_as_percent_of_the_mean_size": 14.0, "mean_absolute_difference_in_changes_between_members_as_percent_of_their_mean_size": 1.1}, "HSE06 against r²SCAN+rVV10": {"on_each_member's_sign": {"agree": 2, "disagree": 0}, "on_each_pair's_order": {"agree": 1, "disagree": 0}, "mean_difference": -60.5, "mean_absolute_difference_as_percent_of_the_mean_size": 14.3, "mean_absolute_difference_in_changes_between_members_as_percent_of_their_mean_size": 1.6}}}]}